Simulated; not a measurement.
{"formula": "Ni3CuBe2", "space_group": "P4/mmm", "property": "plasma frequency and Fermi velocity", "method": {"name": "r²SCAN", "program": "Our DFT code and BoltzTraP2 26.3.1", "known_error": "In our tests on 28 metals, its plasma frequencies missed the measured ones by 13% in the median and were mostly too high, most of all in the magnets Fe and FeSn, at 1.7 and 2.6 times the measured."}, "notes": ["BoltzTraP2 interpolated the bands from 819 irreducible k-points. The sums over the Fermi surface are at 300 K, without spin–orbit coupling. The plasma frequency is Drude's, unscreened. All electrons are taken to have one mean free path λ, which isn't calculated. Correlations that make electrons heavier are left out."], "values": {"plasma_frequency_eV": 5.56, "rms_fermi_velocity_1e5_m_per_s": 5.86, "resistivity_times_mean_free_path_1e-16_ohm_m2": 10.3, "lowest_plasma_frequency_eV": 5.55, "highest_plasma_frequency_eV": 5.57, "resistivity_times_mean_free_path_along_best_axis_1e-16_ohm_m2": 9.09, "resistivity_times_mean_free_path_along_worst_axis_1e-16_ohm_m2": 11.0}, "structure": {"cell": {"a": 2.567, "c": 8.555}, "sites": [["Ni", "1a", 0, 0, 0], ["Ni", "2g", 0, 0, 0.3026], ["Cu", "1d", 0.5, 0.5, 0.5], ["Be", "2h", 0.5, 0.5, 0.1548]], "relaxed_in": "r²SCAN", "starting_structure": "a calculated one from the Alexandria database"}, "ground_state": {"method": "r²SCAN", "program": "our DFT code", "energy_above_hull_meV_per_atom": 10, "magnetic_order": "none"}, "repeats": [{"of": "a sum over the Fermi surface", "report": ["Fermi surface at 300 K, on the structure that our DFT code relaxed, by BoltzTraP2 on VASP's bands in r²SCAN without spin–orbit coupling.", "The plasma frequency is 5.65 eV in the ab plane and 5.57 along c, with a root mean square of 5.63. The root-mean-square velocity is 5.96 × 10⁵ m/s. On its own k-mesh and at 300 K, this sum has 0.32 states per eV and atom at the Fermi level.", "With one mean free path for all electrons, the resistivity times that path is 11.0 × 10⁻¹⁶ Ω m² in the ab plane and 9.17 along c, with a harmonic mean of 10.3.", "Each run chooses its own uniform k-mesh, which here has 3,610 points, so part of any difference from another run may be the mesh's."], "run_times": {"this_calculation": ["BoltzTraP2, band interpolation and Boltzmann transport, 2 runs (6 atoms, 9 bands): 10 s (140 irreducible k-points) and 11 s (330 irreducible k-points) on 4 vCPUs (Intel Xeon)."]}}], "notes_on_the_results": {"notes": ["The plasma frequency is 5.55 eV in the ab plane and 5.57 along c, with a root mean square of 5.56. On their own k-mesh, these sums have 0.32 states per eV and atom at the Fermi level.", "The resistivity times λ is 11.0 × 10⁻¹⁶ Ω m² in the ab plane and 9.09 along c, with a harmonic mean of 10.3."]}, "run_times": {"this_property": ["Our DFT code, r²SCAN single point with band energies, 4 runs (6 atoms, 726 k-points): from 13 s (bands at 140 k-points) to 32 s (bands at 320 k-points) on 4 vCPUs (Intel Xeon), summing to 77 s.", "Our DFT code, r²SCAN single point with band energies (6 atoms, 726 k-points, bands at 819 k-points): 6 s on 16 vCPUs (Intel Xeon).", "BoltzTraP2, band interpolation and Boltzmann transport, 3 runs (6 atoms, 9 bands): from 13 s (330 irreducible k-points) to 19 s (819 irreducible k-points) on 4 vCPUs (Intel Xeon), summing to 48 s.", "Together these used 9.9 vCPU-minutes."]}}